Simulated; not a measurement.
{"formula": "Ru3Zn", "space_group": "P-6m2", "property": "Bader charges", "method": {"name": "r²SCAN, with Bader's analysis of the density", "program": "our DFT code", "known_error": "In our tests on over 100 crystals, our DFT code's and VASP's mean charges of an element differed by 0.01 e in the median, and by about 0.3 e at most, in perchlorates, where our DFT code's match a calculation with all the electrons."}, "notes": ["Sites are numbered by element in the order of the structure's list, and are given only where an element's atoms differ by 0.05 e or more.", "A Bader charge is not an oxidation state: in a salt it's usually smaller, and in an alloy it also counts how the atoms share the space.", "Our own script averages the atoms' charges, and gives any maximum of the density on a bond between two like atoms of a non-metal or metalloid to those atoms.", "Electrons between the atoms, as in an electride, count as an atom's unless the density has a maximum there."], "values": {"mean_charges_e": {"Ru": -0.07, "Zn": 0.21}, "charges_of_unlike_sites_e": {"Ru1": 0.06, "Ru2": -0.14}, "mean_basin_volumes_Å3": {"Ru": 14.1, "Zn": 12.1}}, "structure": {"cell": {"a": 2.712, "c": 8.527}, "sites": [["Ru", "1a", 0, 0, 0], ["Ru", "2h", "1/3", "2/3", 0.2427], ["Zn", "1b", 0, 0, 0.5]], "relaxed_in": "r²SCAN", "starting_structure": "a calculated one from the Alexandria database"}, "ground_state": {"method": "r²SCAN", "program": "our DFT code", "energy_above_hull_meV_per_atom": 37, "magnetic_order": "none"}, "run_times": {"this_property": ["Our DFT code, r²SCAN single point with Bader charges (4 atoms, 4,608 k-points): 45 s on 4 vCPUs (Intel Xeon)."]}}